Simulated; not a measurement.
{"material": "amorphous SiO₂/largely crystalline HfO₂ with an oxide layer of 50% La and 50% Li", "family": "dipole layers between amorphous silica and largely crystalline hafnia", "design": {"dopant": "La", "codopant": "Li", "share": 50}, "added_cations_1e14_per_cm2": {"La": 3.63, "Li": 3.63}, "method": "Learned potentials made this structure. NEP89 quenched the two films, and PET-MAD relaxed them, and then, with every mass set to 25 u, melted the middle of the stack at 5000 K, held it at 3200 K for 4.5 ps, cooled it to 1400 K in 9 ps and then to 100 K, and relaxed it. r²SCAN at 500 eV (PAW, Γ point, dipole correction) then relaxed it for up to 12 steps, towards 0.12 eV/Å. Atoms tagged 0 stayed where the potentials put them, and those tagged 2 moved as one body. The undoped stacks' and crystalline oxides' values were calculated beforehand in the DFT code, with the same PAW files. A threshold shift is the vacuum step of a blank, which is the same stack with a layer of HfO₂, less this stack's.", "check_against_measurements": "This method missed its check: for six elements, differences between mean shifts were 0.32 V off, where 0.25 was allowed and predicting no change gives 0.44. That supports a large change's direction, and not its size. The other quantities are unchecked. No measured shift was compared for Li.", "limits": "There is no silicon channel, gate metal or fixed charge, and the layer was put at the interface by hand. The potentials have no explicit long-range electrostatics. PET-MAD's energies favour large dipoles more than r²SCAN's do, so it probably exaggerates differences between layers. The slab's free faces can set its gap. The melt's height is fixed by an assumed volume for each oxide, which the added thickness mostly repeats.", "note": "This is one small glass. Its step scatters from glass to glass by 0.6 to 1.2 V, depending on the layer, so only the mean of many is a prediction. A state's shares are as the DFT code divides it among the atoms, and another division would give other shares.", "zero_of_the_shifts": "The blank only adds HfO₂ to HfO₂, which should shift nothing, yet its vacuum step lies 0.26 ± 0.05 V from that of the stack with no layer, for an unknown cause. So the zero of these shifts is unsure by about that much, and those from the blank were mostly more negative than the measured ones.", "threshold_shift_of_all_cells_V": {"mean": -0.989, "standard_error": 0.079, "cells": 128, "mean_from_the_stack_with_no_layer": -0.724}, "r2SCAN": {"vacuum_step_hafnia_less_silica_eV": -1.326, "slab_gap_eV": 4.217, "highest_filled_state_shares": {"Si": 0.0, "O": 0.95, "Hf": 0.03, "Li": 0.0, "La": 0.02}, "lowest_empty_state_shares": {"Si": 0.0, "O": 0.4, "Hf": 0.6, "Li": 0.0, "La": 0.0}, "threshold_shift_V": -0.607, "largest_force_left_eV_per_angstrom": 0.092, "dopants": {"La": {"effective_coordination_number": 5.35, "oxygen_bond_angstrom": 2.453, "share_of_its_oxygens_on_Si": 0.63, "share_of_its_oxygens_on_Hf": 0.47}, "Li": {"effective_coordination_number": 3.35, "oxygen_bond_angstrom": 1.972, "share_of_its_oxygens_on_Si": 0.5, "share_of_its_oxygens_on_Hf": 0.58}}, "Si_O_Si_bridges": 41, "oxygens_on_one_Si": 14, "O_O_bonds": 0}, "structure_from_the_learned_potentials": {"cell_angstrom": [10.5, 10.5, 29.0], "elements": "Si O O O O Si Si O O O Si O Si O O Si Si O Si Si O O O O O O O Si O O Si O O O O O O O Si O Si Si O O Si O Si O O O O Si O O O O Si O O O Si O O Si O O Si O O Si Si Si O Hf Hf O O O O O O O O Hf O Hf O O O O O Hf O Hf O Hf O O O O O Hf Hf O O Hf Hf O O O O O Hf Hf O O O O Hf Hf O O O O Hf Hf O O O O Hf Hf O O Hf Hf O Hf Hf O O O Hf O O O Li O Li La O O O La O Li Li La O La", "tags": "0000010110110111001010101011001011000011011001010110110111100001101001002212221211111122212121211221211122121112221111221221121112222221122122111111111111111111", "positions_angstrom": [[2.89, 8.423, 6.021], [7.888, 6.806, 6.369], [8.286, 2.009, 7.347], [9.665, 8.575, 5.873], [4.387, 8.602, 5.445], [8.26, 3.901, 14.518], [6.776, 9.222, 8.902], [4.275, 3.421, 9.995], [0.313, 4.518, 12.932], [8.072, 8.752, 8.038], [9.776, 0.172, 12.444], [8.827, 7.514, 10.57], [1.938, 3.24, 7.088], [7.29, 10.334, 9.947], [5.425, 5.447, 16.366], [8.419, 6.069, 10.03], [1.843, 8.073, 8.562], [3.144, 2.26, 6.608], [10.174, 8.622, 15.92], [1.388, 6.0, 6.563], [6.22, 1.933, 10.791], [4.971, 0.527, 5.856], [3.441, 8.529, 12.46], [1.742, 9.541, 5.664], [9.108, 5.07, 11.104], [8.966, 5.626, 8.557], [6.798, 5.808, 10.188], [9.643, 3.851, 11.981], [0.643, 9.047, 8.021], [0.4, 2.81, 6.784], [0.494, 1.488, 10.307], [2.182, 4.626, 6.325], [1.765, 6.624, 11.995], [9.432, 3.146, 15.391], [7.006, 9.18, 5.61], [5.868, 2.868, 6.3], [1.496, 6.551, 8.094], [10.315, 5.756, 6.265], [2.95, 7.538, 11.312], [5.976, 8.195, 9.84], [8.16, 8.385, 6.444], [6.946, 0.597, 11.403], [8.416, 0.92, 11.973], [10.125, 0.452, 6.393], [8.85, 5.644, 6.934], [2.097, 1.739, 10.397], [0.329, 9.528, 6.483], [2.145, 8.276, 10.1], [4.987, 1.571, 8.359], [10.265, 2.745, 11.005], [8.638, 8.619, 15.456], [9.874, 1.693, 7.365], [0.164, 0.087, 11.043], [6.196, 10.39, 12.633], [2.157, 7.042, 5.585], [6.284, 7.306, 12.333], [5.822, 6.936, 10.835], [2.316, 4.186, 11.353], [9.597, 9.172, 12.897], [5.635, 9.435, 7.775], [4.702, 1.822, 6.767], [6.578, 3.609, 8.661], [3.113, 8.473, 7.638], [1.806, 5.097, 12.579], [10.475, 1.171, 13.494], [1.97, 3.516, 8.673], [2.69, 3.237, 10.109], [10.328, 1.296, 8.85], [8.047, 4.34, 6.47], [5.57, 2.616, 9.488], [7.188, 3.207, 7.192], [5.518, 9.542, 6.162], [3.493, 2.079, 21.727], [10.492, 0.609, 23.12], [1.826, 7.437, 18.146], [6.988, 2.079, 21.731], [5.237, 4.566, 23.497], [5.243, 7.007, 23.548], [2.938, 6.653, 16.641], [5.244, 9.816, 23.493], [0.467, 7.31, 15.324], [5.004, 8.369, 15.362], [8.771, 8.618, 19.873], [3.77, 9.957, 19.386], [8.47, 0.576, 19.253], [10.231, 4.83, 19.392], [10.489, 4.607, 21.54], [10.487, 7.33, 21.734], [10.498, 9.858, 21.536], [8.721, 3.328, 19.869], [1.745, 9.813, 23.491], [6.901, 9.717, 19.332], [3.49, 4.607, 21.541], [3.676, 4.687, 19.411], [10.49, 2.081, 21.734], [5.491, 3.406, 16.443], [3.585, 8.626, 17.94], [3.49, 7.328, 21.737], [8.738, 4.566, 23.495], [7.032, 3.23, 17.766], [6.995, 7.326, 21.728], [5.056, 7.264, 17.02], [10.305, 9.873, 19.315], [1.711, 3.606, 19.772], [1.744, 1.755, 23.543], [3.493, 0.609, 23.118], [8.807, 2.066, 17.983], [8.736, 7.011, 23.555], [5.322, 8.569, 20.032], [6.782, 3.488, 14.936], [0.334, 6.022, 17.908], [3.496, 9.853, 21.536], [6.991, 5.86, 23.124], [8.739, 3.196, 22.022], [5.226, 3.41, 19.981], [6.734, 8.277, 17.882], [3.544, 3.582, 17.689], [1.595, 8.879, 19.759], [6.989, 0.611, 23.122], [8.74, 8.446, 22.019], [8.405, 5.818, 19.228], [1.738, 4.563, 23.496], [8.744, 9.819, 23.488], [0.656, 9.863, 15.528], [10.461, 1.255, 15.448], [1.74, 8.444, 22.019], [10.393, 8.608, 17.632], [5.443, 0.399, 18.836], [2.443, 6.236, 19.511], [5.238, 1.759, 23.55], [5.24, 3.198, 22.022], [5.243, 8.444, 22.021], [1.734, 7.005, 23.549], [6.991, 9.856, 21.539], [10.486, 5.859, 23.125], [6.918, 4.433, 19.422], [2.616, 0.943, 18.937], [1.741, 3.197, 22.02], [3.488, 5.858, 23.127], [0.155, 0.984, 18.049], [8.738, 1.759, 23.549], [6.992, 4.604, 21.54], [1.802, 2.423, 18.034], [8.729, 5.448, 14.672], [8.461, 3.418, 12.964], [8.554, 0.931, 16.334], [9.652, 9.053, 9.968], [5.406, 5.817, 19.029], [6.592, 7.118, 19.673], [8.481, 7.299, 13.195], [5.228, 1.502, 15.919], [4.199, 6.616, 10.787], [10.343, 3.495, 17.892], [0.543, 4.903, 15.714], [2.451, 5.28, 14.038], [5.244, 8.859, 12.648], [8.705, 7.424, 18.175], [6.504, 10.406, 15.255], [1.456, 2.426, 16.018], [2.736, 7.712, 14.558]]}, "structure_after_r2SCAN": {"cell_angstrom": [10.5, 10.5, 29.0], "elements": "Si O O O O Si Si O O O Si O Si O O Si Si O Si Si O O O O O O O Si O O Si O O O O O O O Si O Si Si O O Si O Si O O O O Si O O O O Si O O O Si O O Si O O Si O O Si Si Si O Hf Hf O O O O O O O O Hf O Hf O O O O O Hf O Hf O Hf O O O O O Hf Hf O O Hf Hf O O O O O Hf Hf O O O O Hf Hf O O O O Hf Hf O O O O Hf Hf O O Hf Hf O Hf Hf O O O Hf O O O Li O Li La O O O La O Li Li La O La", "tags": "0000010110110111001010101011001011000011011001010110110111100001101001002212221211111122212121211221211122121112221111221221121112222221122122111111111111111111", "positions_angstrom": [[2.89, 8.423, 6.021], [7.888, 6.806, 6.369], [8.286, 2.009, 7.347], [9.665, 8.575, 5.873], [4.387, 8.602, 5.445], [8.147, 3.742, 14.429], [6.776, 9.222, 8.902], [4.263, 3.366, 10.024], [0.224, 4.448, 12.904], [8.072, 8.752, 8.038], [9.799, -0.009, 12.423], [8.78, 7.489, 10.558], [1.938, 3.24, 7.088], [7.274, 10.332, 9.944], [5.188, 5.292, 16.178], [8.39, 6.045, 10.02], [1.843, 8.073, 8.562], [3.144, 2.26, 6.608], [9.944, 8.453, 15.864], [1.388, 6.0, 6.563], [6.279, 1.943, 10.788], [4.971, 0.527, 5.856], [3.333, 8.442, 12.473], [1.742, 9.541, 5.664], [9.102, 5.017, 11.046], [8.966, 5.626, 8.557], [6.773, 5.774, 10.191], [9.565, 3.786, 11.936], [0.643, 9.047, 8.021], [0.4, 2.81, 6.784], [0.471, 1.424, 10.312], [2.182, 4.626, 6.325], [1.677, 6.53, 11.879], [9.36, 2.964, 15.201], [7.006, 9.18, 5.61], [5.868, 2.868, 6.3], [1.496, 6.551, 8.094], [10.315, 5.756, 6.265], [2.894, 7.464, 11.294], [5.978, 8.173, 9.821], [8.16, 8.385, 6.444], [6.917, 0.56, 11.404], [8.38, 0.707, 12.078], [10.125, 0.452, 6.393], [8.85, 5.644, 6.934], [2.072, 1.686, 10.382], [0.329, 9.528, 6.483], [2.134, 8.274, 10.098], [4.987, 1.571, 8.359], [10.203, 2.646, 11.02], [8.425, 8.523, 15.343], [9.874, 1.693, 7.365], [0.125, -0.005, 10.986], [6.039, 10.383, 12.57], [2.157, 7.042, 5.585], [6.238, 7.293, 12.319], [5.799, 6.916, 10.817], [2.283, 4.09, 11.38], [9.734, 8.982, 12.881], [5.635, 9.435, 7.775], [4.702, 1.822, 6.767], [6.578, 3.609, 8.661], [3.113, 8.473, 7.638], [1.72, 5.041, 12.549], [10.528, 0.994, 13.45], [1.97, 3.516, 8.673], [2.673, 3.186, 10.11], [10.328, 1.296, 8.85], [8.047, 4.34, 6.47], [5.58, 2.608, 9.494], [7.188, 3.207, 7.192], [5.518, 9.542, 6.162], [3.252, 1.825, 21.658], [10.252, 0.355, 23.052], [1.594, 7.208, 18.097], [6.748, 1.825, 21.663], [4.997, 4.312, 23.428], [5.003, 6.754, 23.479], [2.675, 6.496, 16.538], [5.004, 9.562, 23.424], [0.193, 7.133, 15.243], [4.76, 8.282, 15.341], [8.543, 8.367, 19.81], [3.552, 9.72, 19.323], [8.228, 0.308, 19.152], [10.009, 4.582, 19.313], [10.249, 4.353, 21.471], [10.246, 7.076, 21.666], [10.257, 9.604, 21.467], [8.489, 3.065, 19.799], [1.504, 9.559, 23.422], [6.673, 9.439, 19.261], [3.249, 4.354, 21.473], [3.463, 4.444, 19.346], [10.25, 1.828, 21.665], [5.31, 3.275, 16.31], [3.346, 8.406, 17.881], [3.25, 7.074, 21.669], [8.498, 4.312, 23.427], [6.811, 3.022, 17.679], [6.754, 7.072, 21.66], [4.824, 7.073, 16.91], [10.064, 9.634, 19.249], [1.466, 3.358, 19.72], [1.504, 1.501, 23.475], [3.253, 0.355, 23.05], [8.584, 1.833, 17.932], [8.496, 6.757, 23.486], [5.083, 8.311, 19.961], [6.691, 3.268, 14.876], [0.098, 5.805, 17.853], [3.256, 9.599, 21.468], [6.75, 5.606, 23.055], [8.498, 2.942, 21.954], [5.0, 3.16, 19.916], [6.529, 7.984, 17.831], [3.306, 3.383, 17.633], [1.345, 8.623, 19.696], [6.749, 0.357, 23.054], [8.5, 8.192, 21.951], [8.176, 5.56, 19.186], [1.498, 4.309, 23.427], [8.504, 9.565, 23.419], [0.486, 9.659, 15.501], [10.321, 1.096, 15.389], [1.499, 8.19, 21.951], [10.119, 8.397, 17.558], [5.226, 0.128, 18.744], [2.216, 5.985, 19.427], [4.998, 1.506, 23.481], [4.999, 2.945, 21.953], [5.003, 8.19, 21.952], [1.494, 6.751, 23.481], [6.75, 9.602, 21.47], [10.245, 5.605, 23.057], [6.695, 4.175, 19.356], [2.386, 0.704, 18.901], [1.501, 2.943, 21.951], [3.247, 5.604, 23.058], [-0.067, 0.758, 17.996], [8.498, 1.505, 23.48], [6.751, 4.35, 21.472], [1.591, 2.189, 17.994], [8.573, 5.288, 14.648], [8.324, 3.351, 12.844], [8.358, 0.805, 16.224], [9.648, 8.978, 9.89], [5.179, 5.54, 18.902], [6.346, 6.847, 19.576], [8.434, 7.18, 13.195], [4.958, 1.4, 15.789], [4.173, 6.596, 10.76], [10.114, 3.263, 17.805], [0.447, 4.748, 15.639], [2.321, 5.274, 14.012], [5.131, 8.803, 12.594], [8.46, 7.166, 18.13], [6.292, 10.342, 15.14], [1.324, 2.201, 15.98], [2.456, 7.803, 14.549]]}, "run_times": ["melt and quench of 2 cells with the learned potential PET-MAD, 64 runs (160 atoms): 3,018 to 5,734 s each on 4 vCPUs (AMD EPYC, Intel Xeon).", "r²SCAN relaxation, 128 runs (160 atoms): 147 to 932 s each on 16 vCPUs (AMD EPYC, Intel Xeon).", "HSE06 single point, 4 runs (160 atoms): 391 to 880 s each on 16 vCPUs (AMD EPYC, Intel Xeon)."]}